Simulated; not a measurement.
{"reaction": "InMe3 → InMe2 + Me", "what": "Loss of Me from trimethylindium (TMIn) as a radical, in the gas", "ligands": {"Me": "methyl"}, "about": "Each species is calculated as one uncharged molecule in vacuum, in its lowest form found, whatever its form in a real solid, liquid or vapour. Molecules are chosen to fill series, and some have never been made.", "series": ["Loss of Me from MMe3 as a radical, in the gas", "Loss of X from InMe2X as a radical, in the gas", "Loss of X from InX3 as a radical, in the gas", "Loss of Me from InMe2Z as a radical, in the gas", "Loss of Me from InMeZ2 as a radical, in the gas", "Loss of Me from InMeₙ(OH)₃₋ₙ as a radical, in the gas", "Loss of Me from InMeₙF₃₋ₙ as a radical, in the gas", "Loss of Me from InMeₙ(OMe)₃₋ₙ as a radical, in the gas", "Loss of Me from InMeₙ(NH2)₃₋ₙ as a radical, in the gas", "Loss of Me from InMeₙ(NMe2)₃₋ₙ as a radical, in the gas", "Loss of Me from InMeₙCl₃₋ₙ as a radical, in the gas", "Loss of Me from InMeₙH₃₋ₙ as a radical, in the gas", "Loss of Me from InMeₙ as a radical, in the gas"], "method": {"program": "The DFT code, in Gaussian basis sets, with all electrons and scalar relativity (X2C).", "structures": "Shapes, conformers and spins were searched with the learned potential OrbMol-v2. The lowest few of each spin were then relaxed in PBE0-D3(BJ), which also gave the harmonic vibrations. That used x2c-TZVPPall on C and H, and the energies' basis on other atoms.", "energies": "Single points on those structures, each with a search for lower electronic states, in x2c-TZVPPall (quadruple zeta from K on) with added diffuse functions, and with no counterpoise correction. Open shells are unrestricted, and so is a singlet where that lowers it. Each species has the spin that is lowest in ωB97M-V, which is the main method. ωB97M(2) is a double hybrid.", "CCSD(T)": "On restricted Hartree–Fock orbitals, in x2c-TZVPPall, plus MP2's change on going to x2c-QZVPPall with added diffuse functions. Hf to Hg instead have cc-pwCVTZ-PP and cc-pwCVQZ-PP, with core potentials. The valence is correlated, with any shells just under it, and the rest is frozen. It isn't extrapolated to a complete basis.", "thermal_terms": "An ideal gas at 1 bar, of rigid rotors with PBE0-D3(BJ)'s unscaled harmonic vibrations. The entropy of modes under about 100 cm⁻¹ is damped by Grimme's formula. Only one conformer counts, so entropies and free energies of floppy molecules are rough. All the methods share these terms, and the spin–orbit shift.", "charges_and_bond_orders": "Intrinsic charges and spin populations come from the DFT code's own form of intrinsic atomic orbitals, and bond orders are Wiberg–Mayer indices in similar orbitals.", "spin_orbit_coupling": "Its shift is that of self-consistent two-component PBE0, in a triple-zeta basis with spin–orbit core potentials on heavy atoms. A light degenerate radical has its first-order lowering instead, and a free F, Cl or Br atom has its hydride's shift plus that lowering (an atom's from the DFT code's built-in PBE atom)."}, "check_against_measurements": "This reaction counts as unchecked, as the check had too few cases like it. On 36 measured main-group bond enthalpies (nearly all to H, halogens or alkyls, and none of them to Ga or In), ωB97M-V is off by a mean of 10 kJ/mol (3.1%), and passes the marks that were set beforehand.", "check_of_the_search": "Of 139 random reactions that were searched again, with 2.5 times the effort and other random starts, 0 of 263 species and 2 of 32 saddles came out over 4 kJ/mol lower. The largest fall in a barrier was 41 kJ/mol (13%). The reaction enthalpies moved by a mean of 0.1 kJ/mol (0.04%). That leaves out 1 whose repeat hadn't ended.", "products_less_reactants": {"enthalpy_at_298_K_kJ_per_mol": {"ωB97M-V": 269.9, "PBE0-D3(BJ)": 256.8, "r²SCAN-D4": 239.1, "ωB97M(2)": 270.3, "CCSD(T)": 265.6}, "agreement": "The 5 values agree on its sign. They span 31 kJ/mol, or 12% of ωB97M-V's.", "its_parts_kJ_per_mol": {"ωB97M-V electronic energy": 283.3, "spin–orbit shift": -0.1, "PBE0-D3(BJ) zero-point energy": -16.9, "heating to 298 K": 3.5}, "PBE0-D3(BJ)_entropy_at_298_K_J_per_mol_K": 155, "ωB97M-V_Gibbs_energy_at_1_bar_kJ_per_mol": {"298 K": 224, "500 K": 191, "700 K": 158}, "D3(BJ)_dispersion's_part_of_PBE0's_value_kJ_per_mol": 4.6}, "the_broken_bond_in_PBE0-D3(BJ)": {"ligand": "Me", "distances_Å": {"In–C": 2.166}, "bond_order": 0.84, "relaxed_force_constant_N_per_m": 184, "ligand's_intrinsic_charge_e": -0.34, "ligand's_Bader_charge_e": -0.41, "electronic_energy_to_part_the_unrelaxed_fragments_kJ_per_mol": 306, "their_relaxation_afterwards_kJ_per_mol": {"the rest": -2, "the ligand": -35}}, "ceilings_on_the_rate": {"method": "A rough ceiling, as no path was searched: the equilibrium constant, times the rate at which the two products would rejoin if every collision of hard spheres 5 Å across did so, and at most kT/h. A barrier to rejoining, a change of spin or the need to line up makes the real rate lower, perhaps by powers of ten. It's the forward rate alone, in the high-pressure limit, so a small molecule at a reactor's pressure can be far slower, and a surface far faster. The rates aren't checked against measurements, and an error of 10 kJ/mol changes one 8-fold at 300 °C. The methods share their entropies, whose error can be tenfold too, and isn't in the spread.", "200 °C": {"log10_of_the_rate_per_s": {"ωB97M-V": -11.5, "PBE0-D3(BJ)": -10.1, "r²SCAN-D4": -8.1, "ωB97M(2)": -11.6, "CCSD(T)": -11.0}, "spread_across_methods_in_powers_of_ten": 3.4, "in_ωB97M-V": {"set_by": "the products' parting", "ΔH_kJ_per_mol": 270, "log10_of_the_prefactor_of_exp(−ΔH/RT)_per_s": 18.3}}, "300 °C": {"log10_of_the_rate_per_s": {"ωB97M-V": -6.3, "PBE0-D3(BJ)": -5.1, "r²SCAN-D4": -3.5, "ωB97M(2)": -6.3, "CCSD(T)": -5.9}, "spread_across_methods_in_powers_of_ten": 2.8, "in_ωB97M-V": {"set_by": "the products' parting", "ΔH_kJ_per_mol": 269, "log10_of_the_prefactor_of_exp(−ΔH/RT)_per_s": 18.2}}, "400 °C": {"log10_of_the_rate_per_s": {"ωB97M-V": -2.6, "PBE0-D3(BJ)": -1.6, "r²SCAN-D4": -0.2, "ωB97M(2)": -2.7, "CCSD(T)": -2.3}, "spread_across_methods_in_powers_of_ten": 2.4, "in_ωB97M-V": {"set_by": "the products' parting", "ΔH_kJ_per_mol": 268, "log10_of_the_prefactor_of_exp(−ΔH/RT)_per_s": 18.2}}}, "species": [{"species": "InMe3", "name": "trimethylindium (TMIn)", "formula": "C3H9In", "spin": "singlet", "starts_relaxed": {"by the learned potential": 16, "by DFT, until clearly higher": 1}, "in_PBE0-D3(BJ)": {"bonds_to_the_centre": [{"ligand": "Me", "count": 3, "distances_Å": {"In–C": 2.163}, "bond_order": 0.84, "relaxed_force_constant_N_per_m": 185, "ligand's_intrinsic_charge_e": -0.34}], "angles_degrees": {"C–In–C": [119, 120, 121]}, "centre's_charge_e": {"intrinsic": 1.01, "Bader": 1.24}, "dipole_moment_D": 0.01, "highest_filled_level_eV": -7.01, "orbital_gap_eV": 6.14, "zero_point_energy_kJ_per_mol": 276.3, "entropy_at_298_K_J_per_mol_K": 379, "strongest_harmonic_infrared_bands_[cm⁻¹,km/mol]": [[504, 98], [710, 58], [732, 129], [3048, 50], [3151, 37]], "atoms_Å": "In 0.000 0.000 0.000; C -2.082 -0.588 -0.001; H -2.201 -1.500 0.588; H -2.418 -0.807 -1.016; H -2.722 0.183 0.427; C 0.680 1.683 1.179; H -0.148 2.204 1.658; H 1.224 2.389 0.549; H 1.369 1.337 1.953; C 1.444 -1.121 -1.160; H 2.089 -1.691 -0.488; H 0.962 -1.818 -1.846; H 2.083 -0.446 -1.732"}}, {"species": "InMe2", "name": "dimethylindium", "formula": "C2H6In", "spin": "doublet", "⟨S²⟩_in_ωB97M-V": 0.754, "starts_relaxed": {"by the learned potential": 16, "by DFT, until clearly higher": 1}, "in_PBE0-D3(BJ)": {"bonds_to_the_centre": [{"ligand": "Me", "count": 2, "distances_Å": {"In–C": 2.196}, "bond_order": 0.87, "relaxed_force_constant_N_per_m": 154, "ligand's_intrinsic_charge_e": -0.31}], "angles_degrees": {"C–In–C": [118]}, "centre's_charge_e": {"intrinsic": 0.63, "Bader": 0.77}, "centre's_intrinsic_spin_population": 0.71, "dipole_moment_D": 0.25, "highest_filled_level_eV": -4.88, "orbital_gap_eV": 2.68, "zero_point_energy_kJ_per_mol": 181.3, "entropy_at_298_K_J_per_mol_K": 340, "strongest_harmonic_infrared_bands_[cm⁻¹,km/mol]": [[467, 48], [718, 47], [3043, 39], [3134, 24], [3164, 14]], "atoms_Å": "In 0.000 0.000 0.000; C 1.225 0.946 -1.559; H 1.843 1.720 -1.097; H 1.878 0.186 -1.992; H 0.613 1.384 -2.345; C 0.968 -0.555 1.892; H 0.259 -0.539 2.718; H 1.372 -1.564 1.794; H 1.788 0.138 2.093"}}, {"species": "Me", "name": "methyl radical", "formula": "CH3", "smiles": "[CH3]", "spin": "doublet", "⟨S²⟩_in_ωB97M-V": 0.753}], "run_times": ["search over shapes, conformers and spins, with the learned potential OrbMol-v2, 3 runs (4 to 13 atoms): 14 to 80 s each on 4 vCPUs (AMD EPYC).", "PBE0-D3(BJ) relaxations and vibrations, in the DFT code, 3 runs (4 to 13 atoms): 14 to 76 s each on 4 vCPUs (AMD EPYC, Intel Xeon).", "single points in four functionals, with PBE0's charges and bond orders, in the DFT code, 3 runs (4 to 13 atoms): 15 to 92 s each on 4 vCPUs (AMD EPYC).", "PBE0 single points without and with spin–orbit coupling, in the DFT code, 3 runs (4 to 13 atoms): 3 to 22 s each on 4 vCPUs (AMD EPYC).", "CCSD(T) in a triple-zeta basis, and MP2 in a quadruple-zeta one, in the DFT code (13 atoms): 23 s on 16 vCPUs (AMD EPYC).", "CCSD(T) in a triple-zeta basis, and MP2 in a quadruple-zeta one, in the DFT code (9 atoms): 49 s on 8 vCPUs (AMD EPYC).", "CCSD(T) in a triple-zeta basis, and MP2 in a quadruple-zeta one, in the DFT code (4 atoms): 4 s on 4 vCPUs (AMD EPYC).", "PBE0-D3(BJ) single points of the two unrelaxed fragments, in the DFT code (9 atoms): 6 s on 4 vCPUs (AMD EPYC)."]}